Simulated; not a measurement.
{"formula": "KLaSiS4", "space_group": "P2_1", "property": "piezoelectric response", "method": {"name": "r²SCAN+rVV10, from the Berry phases and stresses of strained cells, the Born charges and the vibrations at Γ, at 0 K, with the response to a field in r²SCAN", "program": "dft", "known_error": "In our tests of r²SCAN on three crystals like wurtzite, d₃₃ was 2 to 20% from the measured one, and a soft crystal's coefficients, or those whose electrons' and atoms' parts largely cancel, can be much further off."}, "notes": ["The coefficients are the independent ones of one domain, in Voigt's notation, with x along a and y in the plane of a and b. e is for a held strain, and d for a free crystal. Both change sign in the inverted crystal.", "The remaining notes are on the crystal's structure and ground state.", "The gap in r²SCAN+rVV10 is typically 20 to 30% too narrow, by our tests."], "values": {"largest_longitudinal_e_C_per_m2": 1.21, "largest_longitudinal_d_pC_per_N": 24.9, "largest_shear_d_pC_per_N": 25.3, "size_of_hydrostatic_d_pC_per_N": 18.7, "largest_longitudinal_g_mV_m_per_N": 139, "largest_thickness_coupling_k2_percent": 16.0, "largest_shear_thickness_coupling_k2_percent": 6.6, "largest_clamped_film_e31f_C_per_m2": 0.41, "largest_harvesting_figure_GPa": 2.0, "e_C_per_m2": {"e14": -0.01, "e16": -0.04, "e21": 0.29, "e22": 1.21, "e23": -0.01, "e25": -0.04, "e34": -0.04, "e36": 0.04}, "d_pC_per_N": {"d14": -1.4, "d16": -2.9, "d21": 0.3, "d22": 24.9, "d23": -6.6, "d25": -4.2, "d34": -3.4, "d36": 3.0}, "elastic_constants_GPa": {"C11": 59.3, "C12": 13.3, "C13": 16.3, "C22": 51.1, "C23": 10.1, "C33": 40.9, "C44": 11.3, "C55": 15.7, "C66": 12.9, "C15": -11.0, "C25": 1.2, "C35": -0.1, "C46": -1.2}}, "structure": {"cell": {"a": 6.567, "b": 6.609, "c": 8.597, "beta": 107.56}, "sites": [["K", "2a", 0.2222, 0, 0.4324], ["La", "2a", 0.2679, 0.0113, 0.9477], ["Si", "2a", 0.2886, 0.4918, 0.1903], ["S", "2a", 0.0935, 0.4913, 0.3436], ["S", "2a", 0.108, 0.4686, 0.9383], ["S", "2a", 0.4869, 0.7519, 0.2264], ["S", "2a", 0.4892, 0.7495, 0.7643]], "relaxed_in": "r²SCAN+rVV10", "starting_structure": "a calculated one from the Materials Project"}, "ground_state": {"method": "r²SCAN+rVV10", "program": "dft", "energy_above_hull_meV_per_atom": 0, "magnetic_order": "none"}, "notes_on_the_results": {"notes": ["The longitudinal e is largest in size along b, at +1.21 C/m². Of that, −0.07 comes from the electrons with the atoms held, and +1.28 from the atoms' shifts, to which the vibration at 58 cm⁻¹ (63% S and 32% La, by kinetic energy) gives +1.12.", "A plate's most nearly longitudinal thickness vibration has a coupling k² of up to 16.0%, with the plate's normal along b. Along it, the static permittivity with the cell held is 16.9, and the stiffness against stretching is 51 GPa. A shear thickness vibration's k² is up to 6.6%, with the normal along (x, y, z) = (0.14, 0.65, 0.75). Its motion is along (x, y, z) = (0.03, −0.67, 0.74), with an e of 0.35 C/m² in size and a stiffness at zero field of 17.6 GPa. The static permittivity along that normal is 11.0.", "In a film that its substrate holds in the plane, the transverse coefficient e₃₁,f, which is the charge on its faces for a stretch in the plane, is up to 0.41 C/m² in size, with the film's normal along (x, y, z) = (−0.63, 0.52, 0.58). With that normal, e₃₁,f is +0.41 C/m² for a stretch along (x, y, z) = (0.47, 0.84, −0.25), against −0.01 for one across that. Of the +0.41, −0.04 comes from the electrons with the atoms held, and +0.45 from the atoms' shifts, to which the vibration at 58 cm⁻¹ (63% S and 32% La, by kinetic energy) gives +0.33. The harvesting figure e₃₁,f²/ε is up to 2.0 GPa, with the normal along (x, y, z) = (−0.29, 0.41, 0.86), where e₃₁,f is 0.39 C/m² in size and the film's relative permittivity is 8.8.", "In size, the largest longitudinal d is 24.9 pC/N, along b. The largest voltage coefficient g of a plate with electrodes on its faces, which is d over the free crystal's permittivity, both along its normal, is 139 mV m/N, along b. The largest shear coefficient of any cut is 25.3 pC/N in size, with the field along (x, y, z) = (0.16, 0.82, 0.54), and the shear in a plane that contains the field. The hydrostatic coefficient, which is the polarisation that an equal pressure on all sides gives, is 18.7 pC/N in size. For a field along the polar axis, in whichever sense gives the larger result, the least of the three principal strain coefficients is −7.2 pC/N."]}, "run_times": {"this_property": ["r²SCAN+rVV10 finite-difference Γ-point phonons with their ground state (14 atoms, 24 k-points): 2.1 min on 16 vCPUs (Intel Xeon).", "r²SCAN DFPT permittivity and Born charges with their ground state (14 atoms, 24 k-points, further k-points of its own for the field's response): 30 s on 16 vCPUs (AMD EPYC).", "r²SCAN+rVV10 single point with Berry-phase polarisation, 5 runs (14 atoms, 48 k-points): 34 to 36 s each on 4 vCPUs (Intel Xeon), summing to 2.9 min.", "r²SCAN+rVV10 single point with Berry-phase polarisation, 4 runs (14 atoms, 48 k-points): 7 to 13 s each on 16 vCPUs, summing to 40 s.", "Together these used 64 vCPU-minutes."]}}